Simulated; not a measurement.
{"formula": "BaC2O2N2", "space_group": "R-3c", "property": "elastic stiffness", "method": {"name": "r²SCAN, from the stresses under strains of about 1% with the atoms relaxed, at 0 K", "program": "dft", "known_error": "In our tests of r²SCAN on semiconductors and insulators without moments, the bulk modulus was typically 6% from the measured one (167 crystals), and the shear modulus 4%, mostly too high (57)."}, "notes": ["The constants are the independent ones, in Voigt's notation, with x along a and y in the plane of a and b.", "The first three moduli are a polycrystal's, as Hill's means of Reuss's and Voigt's bounds, and they give the sound speeds and the Debye temperature. The hydrostatic bulk modulus is a single crystal's, in the limit of zero pressure. The minimum conductivity is Cahill's estimate of what vibrations alone would carry in the same solid fully disordered, at high temperature, and isn't the crystal's.", "An elastically stable crystal can still have unstable vibrations.", "The remaining notes are on the crystal's structure and ground state.", "The gap in r²SCAN is typically 20 to 30% too narrow, by our tests."], "caution": "Some of these results are doubtful; see the notes after them.", "structure": {"cell": {"a": 7.101, "c": 40.674}, "sites": [["Ba", "6a", 0, 0, 0.25], ["Ba", "12c", 0, 0, 0.1498], ["C", "36f", 0.038, 0.2023, 0.4621], ["O", "36f", 0.0068, 0.2685, 0.703], ["N", "36f", 0.0391, 0.2107, 0.5385]], "relaxed_in": "r²SCAN", "starting_structure": "a calculated one from the Materials Project"}, "values": {"bulk_modulus_GPa": 50.2, "shear_modulus_GPa": 12.5, "young_modulus_GPa": 34.6, "poisson_ratio": 0.39, "elastically_stable": true, "elastic_constants_GPa": {"C11": 125, "C12": 57.9, "C13": 28.9, "C33": 45.4, "C44": 2.5, "C14": 0.5}, "density_g_per_cm3": 3.72, "hydrostatic_bulk_modulus_GPa": 41.9, "bulk_modulus_bounds_GPa": [41.9, 58.5], "shear_modulus_bounds_GPa": [5.4, 19.6], "universal_anisotropy_index": 14, "bulk_over_shear_modulus": 4.02, "young_moduli_along_x_y_z_GPa": [91.4, 91.4, 36.3], "linear_compressibilities_along_x_y_z_per_TPa": [2.49, 2.49, 18.9], "longitudinal_sound_speed_km_per_s": 4.24, "transverse_sound_speed_km_per_s": 1.83, "mean_sound_speed_km_per_s": 2.07, "debye_temperature_K": 255, "minimum_lattice_thermal_conductivity_W_per_m_K": 0.75}, "ground_state": {"method": "r²SCAN", "program": "dft", "energy_above_hull_meV_per_atom": 0, "magnetic_order": "none"}, "notes_on_the_results": {"notes": ["The crystal is so anisotropic that its polycrystal's moduli are only a rough guide.", "The remaining notes are on the crystal's structure and ground state.", "An estimate puts this formula's other structure higher. It rests on a stored DFT result in the DFT code's r²SCAN+rVV10, shifted by a fit to the scale of the DFT code's r²SCAN. Only the shift depends on a structure that a learned potential relaxed."]}, "run_times": {"this_property": ["r²SCAN relaxation in a fixed cell for the elastic constants, 5 runs (42 atoms, 32 k-points): from 15 s (3 steps) to 40 s (6 steps) on 16 vCPUs (AMD EPYC), summing to 2.4 min."]}}